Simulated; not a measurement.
{"film": "amorphous InGaZnO₄ of low density (4.75 g/cm³)", "defect": "one added H", "method": "Plane-wave PAW DFT in VASP 6.6.1, with the potentials In_d, Ga_d_GW, Zn, O and H, at 450 eV, in a periodic amorphous cell of about 72 metal atoms, made self-consistent at the one k-point (¼, ¼, ¼). Each run begins with a rough one in PBEsol, which in a charged cell gives a BRMIX warning, as it starts from neutral atoms. Every run is a single point at a structure that r²SCAN relaxed in our DFT code, in a cell that a learned potential had quenched. A defect's structure is a minimum from a search about one site. It needn't be the lowest there, nor its charge the stable one. The cell has one defect for about 100 O, and a uniform background cancels any charge. Its O are matched to the perfect film's by the least movement, which also names any vacant site, and a distance from the defect is from the nearest of that site and its H. r²SCAN and LAK are meta-GGAs, and HSE06 is a screened hybrid. A quadrupole coupling, as NMR sees it, is C_Q = eQV_zz/h, where V_zz is the largest principal value in size of the electric field gradient at the nucleus, with the atoms at rest and no spin. η is that tensor's asymmetry, from 0 to 1, and near 1 the sign of C_Q means little. Q is 2.85783 for ²H, −25.58 for ¹⁷O, 772 for ¹¹⁵In, 107 for ⁷¹Ga and 122 for ⁶⁷Zn, in mb (Pyykkö, Mol. Phys. 116, 1328, 2018), the last good to 8%. The cores are frozen, so their polarisation is left out. The atoms described are any H, any hydroxyl's O, the nearest metal to any H on metal and, where electrons are trapped, the nearby metal or pair of metals whose spheres gain most s electrons in r²SCAN. Beside an H, those must also match the metals that hold the electrons in our DFT code. If that leaves no O or no metal, the most changed one is added, which is that within 4 Å whose 1s level the defect moves most, up or down. In, Ga and Zn count as bonded to O within 2.65, 2.35 and 2.5 Å, and to H within 2.45, 2.2 and 2.25, and H to O within 1.3.", "film's_making": "The film is modelled by 8 cubic, periodic and stoichiometric cells of 168 atoms, with no surface and no hydrogen of their own. A learned potential cooled each from a melt, at 10 K/ps from 1,900 to 700 K, in a swollen box that it then released, which left it less dense, with wider voids. r²SCAN relaxed the cells to zero pressure, though a cube keeps a shear stress of about 1 GPa, and aged them: it put a vacancy (neutral, and +2) or a proton at each O, or a hydride beside each metal atom, relaxed, undid that and relaxed again, and kept any form that was over 0.04 eV lower with no O–O or metal–metal bond. A wider search can still find lower ones. A sputtered or ALD film isn't made so, and its structure may differ.", "known_errors": "Against PySCF's r²SCAN with all electrons in 11 small molecules, the gradients at In, Ga and Zn were on average 10 to 12% too small with the usual potentials, and 2 to 4% with semicore ones, which free the next s and p shells. With either they were about 4% too small at O, and 3% too large at H. In four cells of amorphous InGaZnO₄, semicore potentials raised In's by 10%, Ga's by 9% and Zn's by 4%. No value here is corrected for that. In five defects' cells with the usual potentials, a cutoff of 600 eV or four k-points moved an element's in r²SCAN by under 1% on average. No larger cell was tried, and no second code has repeated a film.", "lab_check": "Against seven measured couplings of Zn, Ga and O in crystalline oxides and hydroxides, r²SCAN's median miss was 20%, which misses our bar of 15%, LAK's 20% and HSE06's 18%. r²SCAN's were 20 to 26% too small at three Ga, 43% at the one Zn, and up to 17% too large at three O. With semicore potentials, which we tried afterwards, its median miss was 18%. We found none at In or H, or in a film.", "series": "Quadrupole couplings: added H atoms in amorphous InGaZnO₄ of low density (4.75 g/cm³)", "cell": {"name": "cell 7, site 149", "atoms_with_no_defect": "In24 Ga24 Zn24 O96", "side_Å": 13.74, "film's_density_g/cm³": 4.75}, "charge": "−1", "hydrogen_is": "H on metal", "atoms_within_4_Å_of_the_defect_or_described_below,_by_their_numbers_in_this_cell,_xyz_in_Å": "H 168: 0.00 0.00 0.00; Ga 29: 0.72 -1.18 1.02; Zn 70: 0.67 0.70 -1.44; O 150: 1.02 -2.52 -0.24; O 111: 0.81 -0.24 2.61; O 109: -0.25 -0.14 -2.87; O 113: 1.17 2.46 -1.01; O 133: 2.74 -0.82 0.66; O 83: -0.79 -2.17 1.91; O 164: 2.32 -0.31 -2.33; Zn 54: 2.72 -1.89 -0.96; O 128: -3.22 -1.47 -0.37; In 15: -3.40 0.44 -1.13; Zn 69: -2.71 -1.91 1.49; Zn 53: 0.36 3.73 0.13; O 149: -3.23 1.88 0.29; In 21: 1.12 1.73 3.26; Ga 46: 3.64 0.64 1.15; In 6: -0.91 -0.76 3.69; O 153: 0.60 3.30 2.07", "about_this_form": ["This form came from a search for H on metal, which usually isn't the lowest at this charge: in r²SCAN a hydroxyl beside a metal–metal bond is often lower."], "nuclei": [{"nucleus": "²H of atom 168", "is": "an H on metal", "neighbours_(and_how_many_O_each_metal_has)": "Ga at 1.72 Å (4 O), Zn at 1.73 Å (3 O); nearest O at 2.73 and 2.75 Å", "C_Q_MHz": {"r²SCAN": 0.061, "LAK": 0.063, "HSE06": 0.064}, "η": {"r²SCAN": 0.39, "LAK": 0.39, "HSE06": 0.39}}, {"nucleus": "¹⁷O of atom 150", "is": "the most changed O within 4 Å", "neighbours_(and_how_many_O_each_metal_has)": "Ga at 1.86 Å (4 O), Zn at 1.95 Å (4 O), In at 2.04 Å (5 O)", "from_the_defect_Å": 2.72, "in_the_perfect_film": "Ga at 1.83 Å (4 O), Zn at 1.98 Å (4 O), In at 2.09 Å (5 O)", "moved_from_there_Å": 0.36, "in_the_perfect_film_in_r²SCAN": {"C_Q_MHz": 4.09, "η": 0.75}, "C_Q_MHz": {"r²SCAN": 4.87, "LAK": 4.35, "HSE06": 5.13}, "η": {"r²SCAN": 0.52, "LAK": 0.54, "HSE06": 0.54}}, {"nucleus": "⁷¹Ga of atom 29", "is": "the nearest metal to an H on metal", "neighbours": "O at 1.85, 1.86, 2.02 and 2.09 Å; H at 1.72 Å; nearest metal Zn at 2.91 Å", "from_the_defect_Å": 1.72, "in_the_perfect_film": "O at 1.81, 1.83, 1.94 and 1.97 Å; nearest metal Zn at 2.87 Å", "moved_from_there_Å": 0.25, "in_the_perfect_film_in_r²SCAN": {"C_Q_MHz": 48.0, "η": 0.67}, "C_Q_MHz": {"r²SCAN": -29.2, "LAK": -29.4, "HSE06": -30.4}, "η": {"r²SCAN": 0.25, "LAK": 0.25, "HSE06": 0.25}}], "other_atoms_within_4_Å": {"columns": "the atom (and its neighbours), its distance from the defect in Å, C_Q in MHz in the perfect film in r²SCAN, the same here in r²SCAN, LAK and HSE06, and η here in r²SCAN", "rows": ["Zn 70 (3 O and 1 H, was 3 O) 1.73 -51.5 -29.6 -30.0 -30.9 0.69", "O 111 (In2Ga) 2.75 -4.08 3.85 3.38 4.13 0.79", "O 109 (In2Zn) 2.89 2.72 3.66 3.23 3.95 0.39", "O 113 (InZn2) 2.91 4.99 5.01 4.49 5.27 0.79", "O 133 (Ga2Zn) 2.94 -4.40 -4.46 -4.11 -4.63 1.00", "O 83 (In2GaZn) 3.00 2.55 2.05 2.00 2.05 0.65", "O 164 (InGaZn2) 3.30 -3.06 -3.13 3.06 -3.30 0.99", "Zn 54 (4 O) 3.45 -25.3 -27.5 -27.6 -29.2 0.63", "O 128 (InZn3) 3.55 -2.95 2.98 2.74 -3.10 0.96", "In 15 (4 O) 3.61 364 373 367 396 0.10", "Zn 69 (4 O) 3.64 13.4 -8.0 -8.3 -8.3 0.39", "Zn 53 (4 O) 3.75 -21.4 -27.2 -27.3 -28.7 0.66", "O 149 (InGaZn) 3.75 5.11 5.13 4.50 5.37 0.85", "In 21 (5 O) 3.85 163 172 169 182 0.62", "Ga 46 (4 O) 3.87 26.7 28.4 28.4 29.6 0.73", "In 6 (6 O) 3.87 -151 -196 -194 -206 0.43", "O 153 (In2Zn) 3.94 4.83 4.73 4.20 4.98 0.52"]}, "run_times": ["r²SCAN ground state, with core levels and field gradients, in VASP, 2 runs (168 to 169 atoms): 847 to 931 s each on 16 vCPUs (AMD EPYC).", "LAK ground state, with core levels and field gradients, in VASP (169 atoms): 1,274 s on 16 vCPUs (AMD EPYC).", "HSE06 ground state, with core levels and field gradients, in VASP (169 atoms): 2,443 s on 16 vCPUs (Intel Xeon)."]}